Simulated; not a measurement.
{"property": "core-level binding energies and their shifts (XPS)", "surface": "α-cristobalite SiO₂(101) with 4.9 single silanols per nm²", "species": "What this step leaves on the surface.", "step": "Next cycle's ligand exchange, on α-cristobalite SiO₂(101) with 4.9 single silanols per nm²: first InMe₃ binds at O–H and loses Me as CH₄; then H₂O replaces the grafted group's Me with OH, releasing CH₄ (twice); and in this step HfCl₄ binds at the grafted group's O–H and loses Cl as HCl", "equation": "In–O–H* + HfCl₄ → In–O–HfCl₃* + HCl", "notation": "A star marks what is bound to the surface. The atoms before a grafted atom count the surface's hydrogens that its ligands have taken, and it may be bonded to more. Me is methyl.", "molecules": ["InMe₃, trimethylindium (TMIn)", "H₂O, water", "HfCl₄, hafnium tetrachloride", "HCl, hydrogen chloride"], "structure_from": "r²SCAN+rVV10 in our DFT code relaxed it, after a search with a learned potential. Nothing here shows that the step occurs, and the product may have lower forms.", "series": ["Core levels after a step on α-cristobalite SiO₂(101) with 4.9 single silanols per nm²: first InMe₃ binds at O–H and loses Me as CH₄; then H₂O replaces the grafted group's Me with OH, releasing CH₄ (twice); and in this step MCl₄ binds at the grafted group's O–H and loses Cl as HCl, changing the central atom M", "Core levels after a step on α-cristobalite SiO₂(101) with 4.9 single silanols per nm²: first InMe₃ binds at O–H and loses Me as CH₄; then H₂O replaces the grafted group's Me with OH, releasing CH₄ (twice); and in this step HfL₄ binds at the grafted group's O–H and loses L as HL, changing the ligand L", "Core levels after a step on α-cristobalite SiO₂(101) with 4.9 single silanols per nm², at a grafted M–OH: HfCl₄ binds at O–H and loses Cl as HCl, changing the hydroxide or amide that is grafted beneath"], "slab": "The slab was cut from the bulk crystal, with two sheets of tetrahedra. Its lowest layers are held at the bulk's places, and their cut bonds are capped with H. Its top was annealed with the learned potential PET-MAD-S 1.6, and r²SCAN+rVV10 then chose among several forms. Here its cell has 66 O, 32 Si, 16 H, In, Hf and 3 Cl in all, on 1.63 nm², which makes 0.61 of the added species per nm².", "definition": "A binding energy is the energy that takes one electron out of that atom's core shell, with the other electrons relaxed and the nuclei held, as in the main line of an X-ray photoelectron spectrum (XPS). It counts from the clean face's vacuum level, with the substrate's own lines held where they are on the clean face, as spectra are aligned in practice. A measured spectrum counts from the sample's Fermi level, and so lies several eV lower, so it's the distances between the lines here, the substrate's included, that compare with one. A shift is this line less the other, so that a positive one is a higher binding energy. Its initial-state part is the change in the depth of the shell's Kohn–Sham level without a hole, and its final-state part is the rest, which is negative where the hole is better screened. Satellites, multiplets and vibrations are left out.", "method": "Plane-wave PAW DFT in VASP 6.6.1, in r²SCAN, HSE06 and PBEsol, all on that one structure, with a cutoff of 450 eV, real-space projectors, Gaussian smearing of 0.05 eV, the Γ point, and the Coulomb kernel cut off across the vacuum. The PAW files are O, Si_GW, H, In_d, Hf_sv_GW and Cl_GW. Each energy is the difference of two self-consistent total energies, with and without the hole (ΔSCF). The hole is spherical and has no spin, and the rest of the core is frozen. The runs have no spin. The electron leaves the slab. Our own classical correction turns the thin slab, with a hole in every cell, into a thick solid with one hole. It treats the hole as a charge in a layered dielectric (after Komsa and Pasquarello, Phys. Rev. Lett. 110, 095505, 2013), whose permittivity is the slab's own answer to a field in r²SCAN. With a hole the bands' fillings are held, with few or no empty bands, so VASP's warnings of too few bands and of their order are expected. The energy is minimised until a step gains under 3 meV, or for at most 16 steps (twice, if those still gain over 30), in PBEsol from the ground state's orbitals, and then in each other functional from the last one's. That aims at the state which grows out of the ground state, though where the hole pulls an empty level down, electrons can drift into it. Charges are Bader's, from critic2, and count the hole's own. They're only a rough guide to a shift, since a hole makes its atom's basin swell, and the border between two atoms of one element moves easily. So a species' gain of Bader electrons overstates what the hole draws from the slab, most of all where its atom is bonded to the surface. A bond here is a distance within about 0.4 Å of the sum of two covalent radii.", "scale": "The calculation gives only differences, so each functional is made to match one measured line of each element, which no shift depends on: Hf 4f7/2 at 14.2 eV from the Fermi level in hafnium (as given by the X-Ray Data Booklet), with HSE06 made to match r²SCAN on HfCl4 gas instead; In 3d5/2 at 443.9 eV from the Fermi level in indium (as given by the X-Ray Data Booklet), with HSE06 made to match r²SCAN on InMe3 gas instead; Cl 2p3/2 at 207.39 eV in HCl gas (as given by Beach, 1985); O 1s at 539.9 eV in H2O gas (as given by Ozaki et al., 2016); Si 2p3/2 at 107.1 eV in SiH4 gas (our estimate from the 107.3 eV that Ozaki et al., 2016 give for Si 2p, which we take for the doublet's centre). ", "known_errors": "Our lab check was on OH, water and small molecules on oxides, half of them on TiO₂. r²SCAN missed 14 measured shifts between two lines of one element in one sample by 0.30 eV on average, or 11% of their mean size (HSE06 by 0.31 eV and PBEsol by 0.29 eV), and by 1.1 at most, and had the right sign in 14 of the 14 of 0.2 eV or more. It missed 4 distances between lines of unlike elements by 0.34 eV on average, or 0.16% (HSE06 by 0.26 eV and PBEsol by 0.53 eV), and by 0.5 at most. That met our own marks. It had no case like this one, with such a species on this sort of substrate, so these values' errors may be larger. A transition metal's own line in a compound is less sure: r²SCAN missed 6 measured shifts of Ti, Cr, Fe and Co between gases by 0.45 eV on average, or 18% (HSE06 by 0.30 eV). The scale of Hf and In is set in a metallic crystal, and carries over to other materials less well. On such scales r²SCAN's binding energies of gases were off from measurements by -0.1 to +0.1 eV for Sn, -1.2 to -0.3 eV for Ti, -1.1 to -0.3 eV for Cr, +0.3 to +0.4 eV for Fe and +0.2 to +0.9 eV for Co (at most 0.3%), and no other element was tested. A distance between such a line and another element's has that error too, and shifts between like compounds should be surer. On the molecules by which we chose the PAW files, r²SCAN's shifts differed on average from those of all-electron PySCF, whose whole core relaxes, by 0.04 eV for Hf (2%; 3 molecules; 0.25 eV in the final-state part alone), 0.04 eV for In (2%; 3 molecules; 0.08 eV in the final-state part alone), 0.09 eV for Cl (3%; 7 molecules; 0.03 eV in the final-state part alone), 0.03 eV for O (2%; 8 molecules; 0.05 eV in the final-state part alone) and 0.18 eV for Si (7%; 6 molecules; 0.11 eV in the final-state part alone). In tests on a few insulators and semiconductors, a line moved by 0.03 eV on average and 0.16 at most with the holes twice as far apart, at the same coverage (21 holes, in PBEsol); by 0.03 eV on average and 0.10 at most with a thicker slab (9 holes, in PBEsol); by 0.01 eV on average and 0.08 at most with a finer k-mesh (15 holes, in PBEsol); by 0.03 eV on average and 0.13 at most with a cutoff of 600 eV and exact projectors (9 holes, in r²SCAN). Between our thin slabs of one compound, the distance of the substrate's own lines from each other varies by up to about 0.4 eV (0.7 in SrTiO₃). No shift of a surface species from a free molecule was checked against measurements, and such a one also has the error of the face's vacuum level. The lines are for this coverage, and include the field of the species in the other cells. In three PBEsol tests outside metals, a quarter of the coverage moved a line by 0.14 to 0.37 eV, or 14 to 27% of the species' change to the vacuum level. A line also depends on its structure: bonds 0.02 Å shorter moved one molecule's Hf 4f by 0.22 eV.", "substrate": {"about": "Its own lines are of a hole on one atom near the clean slab's middle, which is only 4 Å under its outermost atoms, moved by their initial-state shifts to the mean of that element's atoms there.", "binding_energy_eV": {"Si 2p3/2": {"r²SCAN": 108.64, "HSE06": 108.69, "PBEsol": 108.4}, "O 1s": {"r²SCAN": 537.97, "HSE06": 537.95, "PBEsol": 537.94}}, "electronic_permittivity_in_the_slab's_middle_in_r²SCAN": 2.2, "change_of_the_vacuum_level_from_the_clean_face's_in_r²SCAN_eV": 0.23}, "lines": [{"line": "Hf 4f7/2", "atom": "Hf1", "which_is": "Hf in Cl3H2HfInO2, bonded to O and 3 Cl, and to 2 O of the surface", "atoms_like_it_with_itself": 1, "bond_lengths_ang": {"O": [2.11], "Cl": [2.35, 2.35, 2.49], "surface O": [2.17, 2.26]}, "height_over_the_clean_face's_outermost_heavy_atom_ang": 1.3, "binding_energy_eV": {"r²SCAN": 23.49, "HSE06": 23.54, "PBEsol": 23.02}, "shifts": [{"from": "free HfCl4's Hf bonded to 4 Cl", "eV": {"r²SCAN": -0.78, "HSE06": -0.73, "PBEsol": -0.87}, "initial-state_part_in_r²SCAN_eV": -0.11, "final-state_part_in_r²SCAN_eV": -0.67}], "in_r²SCAN": {"bader_charge_without_and_with_the_hole_e": [2.55, 2.6], "species'_gain_of_bader_electrons_with_the_hole": 0.24, "correction_for_the_hole's_images_already_included_eV": 2.21}}, {"line": "In 3d5/2", "atom": "In2", "which_is": "In in Cl3H2HfInO2, bonded to 2 O and Cl, and to 2 O of the surface", "atoms_like_it_with_itself": 1, "bond_lengths_ang": {"O": [2.0, 2.17], "Cl": [2.72], "surface O": [2.0, 2.2]}, "height_over_the_clean_face's_outermost_heavy_atom_ang": 0.9, "binding_energy_eV": {"r²SCAN": 451.28, "HSE06": 451.37, "PBEsol": 451.12}, "shifts": [{"from": "free InMe3's In bonded to 3 C", "eV": {"r²SCAN": 0.79, "HSE06": 0.88, "PBEsol": 0.61}, "initial-state_part_in_r²SCAN_eV": 1.32, "final-state_part_in_r²SCAN_eV": -0.53}], "in_r²SCAN": {"bader_charge_without_and_with_the_hole_e": [1.93, 2.37], "species'_gain_of_bader_electrons_with_the_hole": 0.25, "correction_for_the_hole's_images_already_included_eV": 2.15}}, {"line": "Cl 2p3/2", "atom": "Cl3", "which_is": "Cl in Cl3H2HfInO2, bonded to Hf", "atoms_like_it_with_itself": 2, "bond_lengths_ang": {"Hf": [2.35]}, "height_over_the_clean_face's_outermost_heavy_atom_ang": 1.4, "binding_energy_eV": {"r²SCAN": 204.35, "HSE06": 204.36, "PBEsol": 204.35}, "shifts": [{"from": "free HfCl4's Cl bonded to Hf", "eV": {"r²SCAN": -1.78, "HSE06": -1.79, "PBEsol": -1.78}, "initial-state_part_in_r²SCAN_eV": -1.01, "final-state_part_in_r²SCAN_eV": -0.77}], "in_r²SCAN": {"bader_charge_without_and_with_the_hole_e": [-0.61, 0.09], "species'_gain_of_bader_electrons_with_the_hole": 0.11, "range_of_the_like_atoms'_initial-state_shifts_from_this_one_eV": [0.0, 0.11], "correction_for_the_hole's_images_already_included_eV": 2.2}}, {"line": "O 1s", "atom": "O4", "which_is": "O in Cl3H2HfInO2, bonded to H, Hf and In", "atoms_like_it_with_itself": 1, "bond_lengths_ang": {"H": [0.96], "Hf": [2.11], "In": [2.17]}, "height_over_the_clean_face's_outermost_heavy_atom_ang": 1.0, "binding_energy_eV": {"r²SCAN": 537.97, "HSE06": 537.98, "PBEsol": 537.92}, "shifts": [{"from": "the substrate's own line", "eV": {"r²SCAN": 0.0, "HSE06": 0.03, "PBEsol": -0.02}, "initial-state_part_in_r²SCAN_eV": 0.33, "final-state_part_in_r²SCAN_eV": -0.33}, {"from": "free H2O's O bonded to 2 H", "eV": {"r²SCAN": -1.93, "HSE06": -1.92, "PBEsol": -1.98}, "initial-state_part_in_r²SCAN_eV": 0.92, "final-state_part_in_r²SCAN_eV": -2.85}], "in_r²SCAN": {"bader_charge_without_and_with_the_hole_e": [-1.29, -0.79], "species'_gain_of_bader_electrons_with_the_hole": 0.16, "correction_for_the_hole's_images_already_included_eV": 2.18}}, {"line": "Cl 2p3/2", "atom": "Cl5", "which_is": "Cl in Cl3H2HfInO2, bonded to Hf and In", "atoms_like_it_with_itself": 1, "bond_lengths_ang": {"Hf": [2.49], "In": [2.72]}, "height_over_the_clean_face's_outermost_heavy_atom_ang": 3.0, "binding_energy_eV": {"r²SCAN": 204.9, "HSE06": 204.94, "PBEsol": 204.89}, "shifts": [{"from": "free HfCl4's Cl bonded to Hf", "eV": {"r²SCAN": -1.22, "HSE06": -1.2, "PBEsol": -1.25}, "initial-state_part_in_r²SCAN_eV": -0.46, "final-state_part_in_r²SCAN_eV": -0.76}], "in_r²SCAN": {"bader_charge_without_and_with_the_hole_e": [-0.65, 0.06], "species'_gain_of_bader_electrons_with_the_hole": 0.16, "correction_for_the_hole's_images_already_included_eV": 2.29}}, {"line": "O 1s", "atom": "O6", "which_is": "O in Cl3H2HfInO2, bonded to H and In", "atoms_like_it_with_itself": 1, "bond_lengths_ang": {"H": [0.96], "In": [2.0]}, "hydrogen_bonds": ["accepted from O, 1.56 Å from the H"], "height_over_the_clean_face's_outermost_heavy_atom_ang": 1.6, "binding_energy_eV": {"r²SCAN": 537.31, "HSE06": 537.28, "PBEsol": 537.35}, "shifts": [{"from": "the substrate's own line", "eV": {"r²SCAN": -0.66, "HSE06": -0.67, "PBEsol": -0.59}, "initial-state_part_in_r²SCAN_eV": -0.43, "final-state_part_in_r²SCAN_eV": -0.23}, {"from": "free H2O's O bonded to 2 H", "eV": {"r²SCAN": -2.59, "HSE06": -2.62, "PBEsol": -2.55}, "initial-state_part_in_r²SCAN_eV": 0.15, "final-state_part_in_r²SCAN_eV": -2.74}], "in_r²SCAN": {"bader_charge_without_and_with_the_hole_e": [-1.27, -0.77], "species'_gain_of_bader_electrons_with_the_hole": 0.19, "correction_for_the_hole's_images_already_included_eV": 2.2}}, {"line": "O 1s", "atom": "O7", "which_is": "surface O bonded to H and Si, and to Hf of the species", "atoms_like_it_with_itself": 1, "bond_lengths_ang": {"H": [1.0], "Si": [1.7], "species Hf": [2.26]}, "hydrogen_bonds": ["donated to O, 1.76 Å from the H"], "height_over_the_clean_face's_outermost_heavy_atom_ang": -0.3, "binding_energy_eV": {"r²SCAN": 539.33, "HSE06": 539.35, "PBEsol": 539.2}, "shifts": [{"from": "the substrate's own line", "eV": {"r²SCAN": 1.36, "HSE06": 1.4, "PBEsol": 1.26}, "initial-state_part_in_r²SCAN_eV": 1.49, "final-state_part_in_r²SCAN_eV": -0.13}], "in_r²SCAN": {"bader_charge_without_and_with_the_hole_e": [-1.49, -0.91], "correction_for_the_hole's_images_already_included_eV": 2.06}}, {"line": "O 1s", "atom": "O8", "which_is": "surface O bonded to Si, and to Hf and In of the species", "atoms_like_it_with_itself": 1, "bond_lengths_ang": {"Si": [1.63], "species Hf": [2.17], "species In": [2.2]}, "height_over_the_clean_face's_outermost_heavy_atom_ang": -0.1, "binding_energy_eV": {"r²SCAN": 537.41, "HSE06": 537.42, "PBEsol": 537.41}, "shifts": [{"from": "the substrate's own line", "eV": {"r²SCAN": -0.56, "HSE06": -0.53, "PBEsol": -0.53}, "initial-state_part_in_r²SCAN_eV": 0.19, "final-state_part_in_r²SCAN_eV": -0.75}], "in_r²SCAN": {"bader_charge_without_and_with_the_hole_e": [-1.48, -0.87], "correction_for_the_hole's_images_already_included_eV": 2.1}}, {"line": "O 1s", "atom": "O9", "which_is": "surface O bonded to Si, and to In of the species", "atoms_like_it_with_itself": 1, "bond_lengths_ang": {"Si": [1.59], "species In": [2.0]}, "height_over_the_clean_face's_outermost_heavy_atom_ang": -0.3, "binding_energy_eV": {"r²SCAN": 536.34, "HSE06": 536.32, "PBEsol": 536.39}, "shifts": [{"from": "the substrate's own line", "eV": {"r²SCAN": -1.63, "HSE06": -1.63, "PBEsol": -1.55}, "initial-state_part_in_r²SCAN_eV": -1.06, "final-state_part_in_r²SCAN_eV": -0.57}], "in_r²SCAN": {"bader_charge_without_and_with_the_hole_e": [-1.47, -0.83], "correction_for_the_hole's_images_already_included_eV": 2.05}}], "agreement_of_the_functionals": {"shifts_whose_sign_they_agree_on": 10, "shifts_whose_sign_they_disagree_on": 0, "other_shifts_within_0.1_eV_of_zero_in_one_or_more": 1, "their_mean_span": "0.09 eV, or 7% of the shifts' mean size"}, "clean_face's_top_atoms'_binding_energies_in_r²SCAN_eV": ["O bonded to H and Si, 0.3 Å deep: 538.52", "O bonded to 2 Si, 1.3 Å deep: 538.13", "O bonded to 2 Si, 1.9 Å deep: 538.04", "O bonded to 2 Si, 2.9 Å deep: 537.98"], "structure": {"about": "In Å, with z along the outward normal. The atoms with lines are numbered, and the rest of the species and the slab's nearest atoms follow.", "cell_ang": [[12.857, 0.0, 0.0], [-2.052, 12.692, 0.0], [0.0, 0.0, 22.0]], "atoms": ["Hf1 0.00 0.00 0.00", "In2 -2.55 1.83 -0.45", "Cl3 2.17 0.91 0.07", "O4 -2.06 -0.27 -0.34", "Cl5 -0.91 1.57 1.70", "O6 -2.98 3.66 0.25", "O7 0.23 -1.55 -1.63", "O8 -0.57 1.59 -1.36", "O9 -4.13 1.53 -1.65", "H -2.36 3.97 0.91", "H -2.58 -0.88 0.19", "Cl 0.20 -1.79 1.50", "H 1.20 -1.77 -1.53", "H -3.85 4.59 -0.64", "Si -4.22 0.89 -3.10", "Si -0.30 2.44 -2.72", "Si -0.35 -2.25 -3.06", "O -4.47 5.10 -1.25", "O -1.69 3.23 -3.01", "O 0.07 -1.21 -4.22", "O 0.44 -3.63 -3.20", "O -3.70 1.96 -4.22", "O -0.03 1.41 -3.94", "O -5.72 0.38 -3.45", "O -3.32 -0.46 -3.26", "O 0.93 3.49 -2.61", "O 2.95 -1.69 -1.49", "O -1.92 -2.56 -3.09", "O 2.08 0.12 -3.10", "Si 0.94 0.17 -4.23", "H 3.32 -2.59 -1.42", "Si -2.83 3.32 -4.17", "Si 3.39 -0.78 -2.78", "O -7.05 2.59 -3.21"]}, "run_times": ["the ground state of a slab in VASP, in PBEsol and then r²SCAN and then HSE06, with its answer to a field (119 atoms): 1,122 s on 16 vCPUs (AMD EPYC).", "a core hole of a slab in VASP, in PBEsol and then r²SCAN and then HSE06, 9 runs (119 atoms): 506 to 1,400 s each on 16 vCPUs (AMD EPYC, Intel Xeon)."]}